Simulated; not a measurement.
{"formula": "V2CrCo3", "space_group": "Cmmm", "property": "magnetic ground state among collinear orders", "method": {"name": "r²SCAN", "program": "dft", "known_error": "On metals of V to Ni other than oxides and halides in our tests, it told rightly whether a magnet has a net moment or is an antiferromagnet in 82 of 96, made strong magnets' net moments 14% too large on average, and gave moments to 13 of 22 that have no magnetic order. Its competing phases and elements may have used any of our builds. Put on one zero, their energies agreed within 0.13 meV per atom in nine of ten, but about one magnetic run in fifty ended in another state."}, "notes": ["The moments are spins alone, and a site's is that within a sphere whose radius is about 0.4 of its atom's shortest bond.", "A label such as Co1 counts that element's sites, in the structure's order.", "r²SCAN puts the magnetic metals Cr, Fe and Co too low in energy beside many of their compounds, so one that has been made can seem unstable, most of all where that element is among its competing phases.", "Plain r²SCAN's moments in the antiferromagnetic metals that we tested were about right where the measured ones are large, but 1 to 2 μB too high where those are about 2 μB or less. Plain r²SCAN also gives moments, small or large, to many metals that have no magnetic order."], "caution": "Some of these results are doubtful; see the notes after them.", "values": {"magnetic_order": "antiferromagnetic", "kind_of_order_is_decided_in_this_method": true, "net_moment_μB_per_formula_unit": 0.0, "site_moments_μB": {"Cr": [2.46, -2.46], "Co1": [1.44, -1.44], "Co2": [1.56, -1.56]}, "list_of_orders": [{"order": "spins opposed in none of the Co2–Cr pairs at 2.47 Å, none of the Co2–V pairs at 2.49 Å, all of the Co1–V pairs at 2.49 Å and all of the Co2–Co2 pairs at 2.88 Å (0.2 μB on V)", "energy_meV_per_magnetic_atom": -59}, {"order": "spins opposed in half of the Co2–Cr pairs at 2.47 Å, all of the Co2–V pairs at 2.49 Å, all of the Co1–V pairs at 2.49 Å and all of the Co2–Co2 pairs at 2.88 Å (0.8 μB on only half of the V)", "energy_meV_per_magnetic_atom": -25}, {"order": "spins opposed in all of the Co2–Cr pairs at 2.47 Å, none of the Co2–V pairs at 2.49 Å, all of the Co1–V pairs at 2.49 Å and none of the Co2–Co2 pairs at 2.88 Å (0.7 μB on V)", "energy_meV_per_magnetic_atom": 0}, {"order": "Co opposed to Cr (spins opposed in all of the Co2–Cr pairs at 2.47 Å, none of the Co2–V pairs at 2.49 Å, none of the Co1–V pairs at 2.49 Å and none of the Co2–Co2 pairs at 2.88 Å) (0.6 μB on V)", "energy_meV_per_magnetic_atom": 137}]}, "structure": {"cell": {"a": 4.077, "b": 12.085, "c": 2.909}, "sites": [["V", "4i", 0, 0.3367, 0], ["Cr", "2a", 0, 0, 0], ["Co", "2c", 0.5, 0, 0.5], ["Co", "4j", 0, 0.1731, 0.5]], "relaxed_in": "r²SCAN", "starting_structure": "a calculated one from the Alexandria database"}, "ground_state": {"method": "r²SCAN", "program": "dft", "energy_above_hull_meV_per_atom": 48}, "notes_on_the_results": {"notes": ["By their coarse meshes of k-points, the list's energies can be several meV off.", "The crystal's relaxation moved far from the starting structure.", "Spins are parallel out to 2.55 Å, and opposed in all of the Co2–Co2 pairs at 2.76 Å and in none of the Co1–Co1 pairs at 2.91 Å. The spins form (010) layers 1.9 to 2.1 Å apart, three up and three down.", "This is the lowest state found from 23 collinear starts. The list's distances and energies, per Cr or Co atom, are from rougher runs with fewer k-points, on the structure relaxed from parallel spins. The order that ends lowest has none of Co2–Cr at 2.47 Å and all of Co2–Co2 at 2.88 Å opposed. With the two compared states relaxed and with the full k-points, this state lies 88 meV per Cr or Co atom below the state that parallel spins led to. Some spins of a parallel start turned over by themselves, so there is no relaxed parallel state to compare with. The list leaves out further states, from +23 up."]}}